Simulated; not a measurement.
{"formula": "Fe5Co3", "space_group": "C2", "property": "Bader charges", "method": {"name": "r²SCAN, with Bader's analysis of the density", "program": "our DFT code", "known_error": "In our tests on over 100 crystals, our DFT code's and VASP's mean charges of an element differed by 0.01 e in the median, and by about 0.3 e at most, in perchlorates, where our DFT code's match a calculation with all the electrons."}, "notes": ["Sites are numbered by element in the order of the structure's list, and are given only where an element's atoms differ by 0.05 e or more.", "A Bader charge is not an oxidation state: in a salt it's usually smaller, and in an alloy it also counts how the atoms share the space.", "Our own script averages the atoms' charges, and gives any maximum of the density on a bond between two like atoms of a non-metal or metalloid to those atoms.", "Electrons between the atoms, as in an electride, count as an atom's unless the density has a maximum there.", "The remaining notes are on the crystal's structure and ground state.", "r²SCAN puts the magnetic metals Cr, Fe and Co too low in energy beside many of their compounds, so one that has been made can seem unstable, most of all where that element is among its competing phases.", "r²SCAN can give a metal moments that are too large, or that the real one lacks, and can choose the wrong order."], "caution": "The crystal's structure or ground state is in some doubt; see the notes after the results.", "structure": {"cell": {"a": 4.911, "b": 8.052, "c": 4.91, "beta": 109.44}, "sites": [["Fe", "2a", 0, 0, 0], ["Fe", "2a", 0, 0.4906, 0], ["Fe", "2b", 0, 0.993, 0.5], ["Fe", "4c", 0.2508, 0.7468, 0.2514], ["Co", "2b", 0, 0.4948, 0.5], ["Co", "4c", 0.2478, 0.7445, 0.75]], "relaxed_in": "r²SCAN", "starting_structure": "a calculated one from the Alexandria database"}, "values": {"mean_charges_e": {"Fe": 0.13, "Co": -0.22}, "charges_of_unlike_sites_e": {"Fe1": 0.06, "Fe2": 0.13, "Fe3": 0.13, "Fe4": 0.16}, "mean_basin_volumes_Å3": {"Fe": 11.2, "Co": 11.8}}, "ground_state": {"method": "r²SCAN", "program": "our DFT code", "energy_above_hull_meV_per_atom": 28, "magnetic_order": "ferromagnetic"}, "notes_on_the_results": {"notes": ["The remaining notes are on the crystal's structure and ground state.", "Another structure of this formula, one from the Materials Project in space group Im-3m, lies 28 meV per atom below the crystal."]}, "run_times": {"this_property": ["Our DFT code, r²SCAN single point with Bader charges (8 atoms, 864 k-points, spin-polarised): 1.7 min on 16 vCPUs (Intel Xeon)."]}}